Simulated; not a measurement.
{"title": "Diffusion of W through Mo₃Al, by Mo vacancies", "series": ["Guests in Mo₃Al, on the Mo site", "W in intermetallic compounds, on a host atom's site"], "method": "Plane-wave PAW DFT in our DFT code, in a neutral periodic cell of the ideal crystal, of fixed size, at 0 K, with no zero-point energy or spin–orbit coupling. The learned potential PET-MAD-S 1.6 proposed starting structures, and gives none of the values. r²SCAN relaxed them with quicker settings: a 2×2×2 k-mesh, a smearing of 0.2 eV, coarser grids, larger cores for a host's late metals, and plane waves that fade out around 390 eV. r²SCAN's energies are single points at those structures, on a 5×5×5 mesh (interpolated from a coarser one) with that cutoff at 450 eV and a search for lower electronic and magnetic states, and are extrapolated from a smearing of 0.1 eV to none. PBEsol, RPBE and optB86b-vdW gave single points on the coarse mesh, with spin only where r²SCAN has moments and with those structures stretched to each one's own lattice, and take r²SCAN's correction for the mesh.", "search": "The potential found 20 forms and tried 96 paths between them. r²SCAN then made 20 relaxations, screened the saddles that could matter by single points, and made 14 climbing-image elastic bands, from bent starts. No saddle's vibrations were calculated. The search allows one vacancy, within 4.7 Å of the guest, and at most one host atom on a wrong site, so it leaves out clusters of vacancies. This is diffusion through the perfect lattice, while in a real film grain boundaries are often much faster.", "definitions": "The migration barrier is the highest saddle of the lowest path found on which the guest can travel without end, over the defect's lowest form. The pair has to travel as a whole, so the vacancy must also get round the guest, or leave it and come back. A binding energy is positive where the two attract. The activation energies are the highest saddle over the lone guest on its site, with and without the cost of making the vacancy, and hold at low temperature while few guests are paired. But where a vacancy costs less than the binding energy, most guests on these sites are paired in equilibrium, so the one with equilibrium vacancies counts from the pair, and equals the migration barrier. Clusters aren't allowed for. A guest that prefers another sort of site has to pay that difference too. A removed host atom goes to a reservoir at either of two limits. Each is where the host meets that pure element (body-centred cubic Mo; face-centred cubic Al) or, if that comes first, where the other element's vacancies cost nothing. Each method has its own limits, which are named as in r²SCAN. These are outer bounds, which ignore antisites, the host's other compounds and any that the guest would form. A relaxation volume is by how much the defect would swell a free crystal, and directions are on the conventional cell's three axes.", "known_errors": "Against measurements, the main method's activation energies with equilibrium vacancies, taken at a pure element's chemical potential or midway between the two and not at these records' narrower limits, were 51% off on average (2.25 eV, and at worst 101% too high, for Mo in MoSi₂) for 10 cases in TiC, ZrC, NbC, NiAl, MoSi₂, TiSi₂, CoSi₂ and TiN, and 9 were too high. That misses our mark for the values. The other functionals erred alike. The cell's size and the search's limits explain a part. The rest, which wasn't tested, is probably that real samples are off stoichiometry, and diffuse by clusters of defects or along boundaries. So diffusion in a real film may be many decades faster. The barrier wasn't checked apart from the other terms. In tests, a final mesh 1.6 times as dense moved 9 barriers by 0.01 eV on average (0.4% of their size, and 0.03 eV at most), and 21 vacancies' formation energies by 0.03 eV on average (1.4% of their size, and 0.13 eV at most). Cells of twice the size moved 14 barriers by 0.09 eV on average (3.0% of their size, and 0.39 eV at most), and 12 vacancies' formation energies by 0.07 eV on average (2.3% of their size, and 0.29 eV at most). VASP in our DFT code's place moved 7 barriers by 0.01 eV on average (0.3% of their size, and 0.02 eV at most), and 4 vacancies' formation energies by 0.01 eV on average (0.3% of their size, and 0.02 eV at most). The search can miss a lower path or form. Of 53 routes that a test searched again, twice as hard and with other potentials, 4 ended with a saddle or a resting form over 0.1 eV lower, and 2 with one that much higher, by up to 23% of the barrier. Binding energies are less sure in proportion. The denser mesh moved 7 of them by 0.03 eV on average (9% of their size, and 0.06 eV at most), and the larger cells moved 10 by 0.04 eV (10%, and 0.14 eV at most).", "host": {"name": "Mo₃Al", "structure": "Cr₃Si type (A15)", "space_group": "Pm-3n (223)", "r²SCAN lattice constants, Å": [4.947, 4.947, 4.947], "r²SCAN bulk modulus, GPa": 235, "supercell": "128 sites, at least 13.99 Å from their images", "formation energy, eV per atom": {"r²SCAN": -0.26, "PBEsol": -0.24, "RPBE": -0.23, "optB86b-vdW": -0.23}, "r²SCAN mean Bader charges, e": {"Mo": -0.39, "Al": 1.18}, "r²SCAN chemical potentials, in eV from the pure elements'": {"Mo-rich": {"Mo": 0.0, "Al": -1.03}, "Al-rich": {"Mo": -0.34, "Al": 0.0}}}, "values": {"migration barrier, eV": {"r²SCAN": 3.53, "PBEsol": 3.48, "RPBE": 3.27, "optB86b-vdW": 3.37}, "vacancy's formation energy, eV": {"against pure Mo": {"r²SCAN": 3.36, "PBEsol": 3.35, "RPBE": 3.05, "optB86b-vdW": 3.2}, "Mo-rich": {"r²SCAN": 3.36, "PBEsol": 3.35, "RPBE": 3.05, "optB86b-vdW": 3.2}, "Al-rich": {"r²SCAN": 3.02, "PBEsol": 3.03, "RPBE": 2.74, "optB86b-vdW": 2.9}}, "activation energy with equilibrium vacancies, eV": {"Mo-rich": {"r²SCAN": 6.89, "PBEsol": 6.82, "RPBE": 6.31, "optB86b-vdW": 6.57}, "Al-rich": {"r²SCAN": 6.55, "PBEsol": 6.51, "RPBE": 6.01, "optB86b-vdW": 6.26}}, "binding energy of the lowest pair, eV": {"r²SCAN": 0.0, "PBEsol": 0.01, "RPBE": 0.01, "optB86b-vdW": 0.01}, "activation energy at a fixed concentration of vacancies, eV": {"r²SCAN": 3.53, "PBEsol": 3.48, "RPBE": 3.26, "optB86b-vdW": 3.36}, "r²SCAN binding energy of a pair 4.63 Å apart, eV": 0.0, "the path's highest hop that moves the guest": {"in which": "the guest moves 2.61 Å", "its top over the lowest pair, eV": {"r²SCAN": 3.53, "PBEsol": 3.47, "RPBE": 3.29, "optB86b-vdW": 3.38}}, "directions": "That barrier is for travel along [1 0 0] or any equivalent. A vacancy that goes further than 4.7 Å from the guest wasn't tried, and might open more directions at that barrier.", "migration barrier in all three dimensions (an upper bound), eV": {"r²SCAN": 3.7, "PBEsol": 3.61, "RPBE": 3.33, "optB86b-vdW": 3.42}, "agreement": "r²SCAN, PBEsol, RPBE and optB86b-vdW put the migration barrier from 3.27 to 3.53 eV, a spread of 7% of r²SCAN's value."}, "rates": {"about": "Each is log₁₀ of a rate in s⁻¹, as ν exp(−E/kT) with that functional's energy. ν is 3 THz, the frequency in a sine-shaped well of the limiting hop's r²SCAN height, length and mass. That leaves out the entropy and the number of equivalent hops, which can add two or more decades, and an error of 0.1 eV is 0.75 decades at 400 °C.", "one pair's passages over the highest saddle": {"100 °C": {"r²SCAN": -35.2, "PBEsol": -34.6, "RPBE": -31.7, "optB86b-vdW": -33.0}, "400 °C": {"r²SCAN": -14.0, "PBEsol": -13.6, "RPBE": -12.0, "optB86b-vdW": -12.7}, "800 °C": {"r²SCAN": -4.1, "PBEsol": -3.9, "RPBE": -2.9, "optB86b-vdW": -3.3}}}, "the lowest form, in r²SCAN": {"form": "The guest is on a site of Mo, 0.03 Å from its centre. Empty site: Mo (4.6 Å from the guest).", "guest's nearest atoms' distances, Å": {"Mo": [2.48, 2.49, 2.99, 3.0, 3.0, 3.01, 3.03, 3.04, 3.04, 3.05], "Al": [2.76, 2.77, 2.77, 2.79]}, "guest's Bader charge, e": -0.82, "guest's Bader volume, Å³": 19.6, "guest's moment, μB": 0.0, "relaxation volume, Å³": -3.8, "atoms around the guest (x y z from it, Å)": "Mo 2.48 0.00 0.00; Mo -2.49 0.03 -0.01; Al -1.24 0.02 2.47; Al -1.23 0.02 -2.48; Al 1.24 2.48 -0.01; Al 1.24 -2.50 -0.05; Mo -1.27 -2.41 -1.24; Mo 1.23 -1.22 2.45; Mo -1.23 -2.44 1.23; Mo 1.23 1.20 -2.47; Mo 1.23 1.26 2.46; Mo -1.23 2.48 -1.24; Mo -1.24 2.49 1.23; Mo 1.23 -1.30 -2.47"}, "the highest saddle, in r²SCAN": {"on a hop in which": "the guest moves 2.61 Å", "guest's nearest atoms' distances, Å": {"Mo": [2.44, 2.55, 2.66, 2.77, 3.1], "Al": [2.71, 3.03]}, "guest's moment, μB": 0.0, "relaxation volume, Å³": -1.9, "atoms around the guest (x y z from it, Å)": "Mo 2.03 -1.34 -0.17; Mo -1.85 1.35 1.11; Mo -1.82 1.32 -1.43; Al 0.84 -0.01 2.58; Mo 0.77 0.02 -2.66; Al -1.62 -1.19 2.26; Mo -2.85 -1.20 -0.14; Al -1.67 -1.21 -2.56; Mo 0.70 2.48 2.24; Mo 3.08 1.22 1.06"}, "path": {"about": "Energies here are r²SCAN's with the quicker settings, over form A, which is the lowest with the final ones. These hops can be repeated without end, and each round advances the guest by 2.47 Å along [1 0 0] on average.", "forms": {"A": {"energy, eV": 0.0, "form": "The guest is on a site of Mo, 0.03 Å from its centre. Empty site: Mo (4.6 Å from the guest)."}, "B": {"energy, eV": 0.03, "form": "The guest is on a site of Mo, 0.05 Å from its centre. Empty site: Mo (3.1 Å from the guest)."}, "C": {"energy, eV": 1.15, "form": "The guest is on a site of Mo, 0.03 Å from its centre. Empty or shared site: Al (2.7 Å from the guest). An atom of Al (3.0 Å from the guest) stands on a site of Mo."}, "D": {"energy, eV": 1.78, "form": "The guest is on a site of Al, 0.14 Å from its centre. Empty or shared site: Mo (2.6 Å from the guest). An atom of Al (2.8 Å from the guest) stands on a site of Mo."}}, "hops": [{"from": "A", "to": "B", "in which": "an atom of Mo moves 2.3 Å", "top, eV": 1.53}, {"from": "B", "to": "C", "in which": "an atom of Al moves 2.68 Å", "top, eV": null, "note": "Its top wasn't converged in DFT, but was judged to lie below the highest."}, {"from": "C", "to": "D", "in which": "the guest moves 2.61 Å", "top, eV": 3.51}, {"from": "D", "to": "D", "in which": "an atom of Mo moves 2.17 Å", "top, eV": null, "note": "Its top wasn't converged in DFT, but was judged to lie below the highest."}, {"from": "D", "to": "C", "in which": "the guest moves 2.61 Å", "top, eV": 3.51}, {"from": "C", "to": "B", "in which": "an atom of Al moves 2.68 Å", "top, eV": null, "note": "Its top wasn't converged in DFT, but was judged to lie below the highest."}, {"from": "B", "to": "B", "in which": "an atom of Mo moves 3.09 Å", "top, eV": 3.45}, {"from": "B", "to": "A", "in which": "an atom of Mo moves 2.3 Å", "top, eV": 1.53}]}, "run_times": ["r²SCAN relaxation of the perfect supercell, in our DFT code (128 atoms): 73 s on 16 vCPUs (AMD EPYC).", "r²SCAN single points at the full cutoff, on the fine mesh with a search for lower electronic states, and on the coarse mesh, in our DFT code, 11 runs (127 to 128 atoms): 38 to 85 s each on one H100.", "single points in PBEsol, RPBE, optB86b-vdW, in our DFT code, 4 runs (127 to 128 atoms): 11 to 50 s each on one H100.", "relaxations of a reference crystal or molecule in each functional, in our DFT code, 8 runs (1 to 8 atoms): 5 to 21 s each on 8 vCPUs (AMD EPYC).", "a search for forms and paths with the learned potential PET-MAD-S 1.6, which only proposes structures (127 atoms): 1,581 s on 8 vCPUs (AMD EPYC).", "a stretch of the search for the lowest path, which is many r²SCAN relaxations and elastic bands, in our DFT code (127 atoms): 364 s on one H100.", "a search for single sites' forms with the learned potential PET-MAD-S 1.6, which only proposes structures, 2 runs (127 to 128 atoms): 60 to 300 s each on 4 vCPUs (AMD EPYC, Intel Xeon).", "r²SCAN relaxations of one site, in our DFT code, 2 runs (127 to 128 atoms): 225 to 239 s each on 8 vCPUs (AMD EPYC)."]}